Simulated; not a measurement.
{"material": "amorphous C₆₅B₂₈H₇ at 3.063 g/cm³", "nominal_atomic_percent": {"B": 28.0, "C": 65.0, "H": 7.0}, "how_its_cells_were_made": "Learned potentials (NEPs) cooled 6 melts of about 105 atoms (starting temperature 4000 K) at 8.8 to 140 K/ps, at the stated density. Of several coolings of each, the amorphous one of lowest energy was annealed by the learned potential PET-MAD. The amorphous ones were 6 from NEP89. VASP, in r²SCAN+rVV10 without spin, then relaxed each glass's atoms at 0 K. Springs hindered gas molecules from forming while it was hot. The density is an input. So fast a quench leaves far more dangling bonds than a real film has, and the composition may really crystallise or unmix.", "cell": "Number 2 of 6. One cell's values scatter about the glass's.", "atoms_in_the_cell": {"B": 29, "C": 67, "H": 7}, "structure": {"method": "A learned potential's quench, last relaxed in r²SCAN+rVV10 by our DFT code.", "cubic_cell_side_angstrom": 8.481, "positions_angstrom": {"B": [[5.93, 6.21, 7.03], [0.87, 7.95, 5.54], [3.83, 1.27, 6.61], [5.95, 1.26, 4.89], [1.01, 2.13, 5.6], [3.87, 2.41, 1.86], [2.95, 8.39, 6.69], [3.13, 2.43, 5.57], [3.73, 1.03, 0.66], [6.08, 7.77, 6.38], [8.32, 2.19, 8.41], [2.29, 1.51, 6.77], [1.97, 6.43, 4.46], [7.76, 1.95, 5.07], [7.13, 7.95, 3.25], [4.94, 7.27, 7.78], [1.87, 0.24, 3.51], [1.81, 3.66, 5.7], [8.31, 4.18, 7.01], [8.23, 0.37, 7.49], [6.51, 8.38, 1.41], [5.69, 0.41, 7.99], [0.53, 0.8, 4.45], [0.76, 1.69, 7.16], [0.28, 0.1, 0.99], [5.57, 6.07, 0.34], [0.07, 3.42, 4.93], [5.43, 3.42, 0.78], [8.01, 5.8, 5.03]], "C": [[3.38, 6.66, 5.12], [2.31, 5.11, 2.14], [4.07, 4.44, 4.28], [6.63, 1.78, 6.2], [5.51, 7.82, 3.57], [3.63, 1.95, 4.22], [3.16, 5.81, 1.16], [7.29, 3.52, 2.29], [7.6, 4.5, 5.67], [1.26, 6.56, 8.18], [7.8, 7.7, 1.7], [3.09, 6.13, 6.53], [3.28, 4.03, 5.46], [3.03, 2.73, 3.1], [3.45, 7.17, 7.54], [4.49, 0.23, 2.88], [0.1, 4.29, 2.55], [0.83, 3.59, 3.6], [6.28, 5.62, 2.91], [1.4, 1.87, 1.83], [1.3, 0.12, 6.92], [2.98, 7.34, 1.53], [5.11, 2.19, 4.01], [6.29, 1.41, 1.76], [7.61, 1.08, 3.69], [1.51, 6.18, 2.95], [6.05, 4.16, 3.02], [7.46, 6.33, 3.7], [5.12, 6.39, 3.41], [3.37, 0.49, 3.93], [2.5, 1.84, 0.89], [3.8, 8.17, 5.17], [2.34, 3.71, 7.78], [4.96, 2.94, 7.88], [1.98, 2.35, 8.08], [1.07, 4.52, 1.4], [6.19, 3.05, 6.91], [4.63, 4.07, 1.95], [5.3, 7.71, 0.74], [7.99, 6.27, 1.48], [7.41, 3.4, 8.03], [0.04, 5.79, 2.82], [0.86, 6.4, 5.55], [3.42, 4.17, 2.93], [5.42, 3.64, 4.27], [1.6, 5.9, 6.79], [5.06, 1.58, 2.57], [2.63, 6.74, 0.21], [4.33, 5.06, 0.7], [4.55, 5.8, 4.66], [0.79, 7.95, 8.18], [3.83, 4.11, 7.87], [4.11, 8.25, 1.49], [0.45, 5.66, 0.53], [6.7, 5.56, 1.32], [5.39, 8.26, 5.04], [6.84, 4.0, 0.9], [0.1, 1.63, 1.37], [1.37, 4.45, 7.05], [5.25, 5.29, 6.01], [1.63, 2.47, 3.04], [7.5, 1.96, 2.38], [3.9, 4.86, 6.57], [1.93, 7.51, 2.5], [4.59, 1.46, 7.92], [6.84, 0.55, 7.03], [6.12, 4.08, 5.7]], "H": [[1.28, 3.65, 0.84], [8.28, 8.31, 5.08], [6.21, 1.92, 0.8], [1.62, 4.28, 3.86], [4.3, 6.33, 2.73], [7.01, 6.77, 6.64], [8.25, 5.24, 8.28]]}}, "density": {"method": "It's an input.", "g_per_cm3": 3.06}, "pressure": {"method": "The static pressure at that density, in r²SCAN+rVV10 by our DFT code.", "known_error": "It was within 1.5 GPa of VASP's in 19 films. It depends on the quench, and isn't a prediction of a deposited film's stress.", "caution": "Some of these results are doubtful; see the notes after them.", "gpa": 24.9, "notes_on_the_results": {"caution": ["At this density the quenched network is strongly compressed, so the values below aren't those of a film that is free of stress."]}}, "thermal_conductivity": {"method": "Calculated by the harmonic theory of Allen and Feldman, in r²SCAN+rVV10 without spin, by our plane-wave PAW DFT code. That relaxed the cell's atoms again at its volume, to 0.003 eV/Å, and found its force constants by perturbation theory, at 500 eV and the k-point (¼, ¼, ¼). They were interpolated to 4×4×4 wavevectors, with the long-ranged forces of the Born charges. A mode's diffusivity sums its couplings to the others by the heat flux, and we gave that sum's delta function a Gaussian's standard deviation of 2.9 meV, which is four spacings of the lower half of the modes. The modes have Bose–Einstein statistics, and the structure is frozen at every temperature. Anharmonicity, the long free paths of sound waves, any electrons' heat and a film's interfaces are left out.", "known_error": "It failed its check, and can read far too low. For 17 films of silicon nitride, silicon and carbon at room temperature, it gave a median 0.7 of the measured value, and 0.4 to 1.0 for eight in ten. It told them apart no better than one constant does. Hydrogenated silicon came out at a third of the measured value, and a bulk diamond-like carbon at under a tenth. Three carbon films read 0.8 to 1.5 at room temperature, and 0.4 to 0.9 at 100 K.", "cautions": ["Some of these results are doubtful; see the notes after them."], "at_300_k_w_per_m_k": 2.04, "along_x_y_and_z_at_300_k_w_per_m_k": [2.04, 2.12, 1.98], "by_temperature_w_per_m_k": {"100 K": 0.426, "150 K": 0.85, "200 K": 1.29, "250 K": 1.7, "300 K": 2.04, "400 K": 2.56, "500 K": 2.91, "600 K": 3.14}, "notes_on_the_results": {"cautions": ["In this cell, halving or doubling the Gaussian changes the value at 300 K by 13%.", "In this cell, halving or doubling the Gaussian changes the value at 100 K by 41%."]}}, "dielectric_response": {"method": "Perturbation theory in r²SCAN+rVV10 by our DFT code, on a shifted 2×2×2 mesh, with the ions' part from the harmonic modes at Γ. One soft mode can dominate that part in a cell.", "known_error": "These weren't checked against measurements, and defect levels in a quenched cell's gap can inflate them. In 16 cells the electronic constant was a median 7% above that of a method in VASP, and the static one 11%.", "electronic_dielectric_constant": 10.2, "static_dielectric_constant": 12.8, "mean_born_charges_e": {"B": 0.91, "C": -0.38, "H": -0.13}}, "run_times": ["r²SCAN+rVV10 relaxation, perturbation theory with a field and Allen–Feldman sums in our DFT code (103 atoms): 291 s on 16 vCPUs (AMD EPYC)."]}